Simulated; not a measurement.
{"what": "The passage of one Al atom through graphene with a 21.8° tilt boundary of pentagons and heptagons.", "series": ["Metals through graphene with a 21.8° tilt boundary of pentagons and heptagons (the metal changes)", "Al through openings in graphene (the opening changes)"], "method": "Plane-wave PAW DFT in our DFT code, with a smooth cutoff about 390 eV, Gaussian smearing of 0.05 eV, a dipole correction and a search for lower electronic states at each minimum and top. Structures, and every value that names no other method, are from r²SCAN+rVV10 on a shifted 2×2 k-mesh, at its own lattice constant. The values of HSE06+rVV10, rev-vdW-DF2, RPBE are single points at those structures, and not their own minima or saddles. HSE06's rVV10 has our DFT code's own fitted damping. RPBE has no dispersion. Each value under energies includes the change that r²SCAN+rVV10 gave on a shifted 4×4 k-mesh. The periodic cell is neutral, with one guest, and the sheet free-standing, with no substrate, metal film or field. Energies are static, with no zero-point or thermal terms, and with collinear spin and no spin–orbit coupling.", "search": "The learned potential PET-MAD-S 1.6 proposed the structures: it dropped the atom on up to ten spots of each face (or of one, where they're alike) and put it at 16 random places in the sheet, all within 2.3 Å of the defect's middle, and relaxed 8 ways through, of which 1 had its minima relaxed in DFT. The minima and tops given here were then relaxed in r²SCAN+rVV10, with every atom free and the cell fixed, the tops by a climbing elastic band. The atom was also dropped into the widest channel in r²SCAN+rVV10 itself. The path is the lowest over all those hops, which may be joined through copies by symmetry. Hops that looked far lower than the highest weren't climbed. No path was tried on which the atom stays behind in place of one of the sheet's, so a lower route may exist.", "lab_check": "The barriers are unchecked, as we found no measured one for a metal's passage through a known opening. Against related measurements, mostly on supported sheets or bulk crystals, r²SCAN+rVV10 missed two of our marks. Taking a top under the free atom's energy plus 0.3 eV as passable, it gave 4 of 5 reported outcomes (3 of them inferred with DFT's help), but not the only one that was blocked, Au at bilayer silica. For K on graphene it gave a binding 46% (0.46 eV) stronger, and a height just over 7% lower, than those on graphite, against marks of 25% and 7%. It met our marks on 6 bond lengths in graphene's holes (1.2% off on average; 4 are EXAFS fits of N-doped carbon powders) and on adatoms' sites and magnetism (5 of 6 right, but not Co's site).", "known_errors": "The search can miss a lower path or minimum. A second one, with other random starts and twice the effort, moved 5 of 58 random cases' barriers by over 0.1 eV: one down by 0.4 eV (53%), and four up by 8 to 14%. Another learned potential led DFT to a barrier over 0.1 eV lower in 2 of 27 (by 4 to 5%), and to such a deeper minimum in 1 of 28 (by 7% of its binding). Cells about twice as large moved 10 barriers by 0.05 eV on average (1.5% of their mean, but 45% of the smallest), and their binding energies by up to 7%, though the cases that depend most on the k-mesh weren't among them. In 4 cases VASP, on the same structures, differed by up to 0.02 eV in the barrier (at most 8%) and up to 0.13 eV in the binding energy (29% of that one).", "definitions": "A minimum counts if the guest has pulled none of the sheet's atoms from its place and lies within 3.1 Å of the defect's axis, or else only where no other was found. A landing is the lowest such one that an atom dropped from that side relaxed into, which can lie within the sheet, or at which the proposed paths stopped at over 0.5 Å from the middle on that side, if the way from there has the same top. A barrier is the path's top over that landing, so it leaves out the energy to get away again afterwards. The binding energy is the free atom's and the empty sheet's, less that of the deepest minimum that counts, which needn't lie on the path. A height is over the sheet's middle plane, as that lies about the atom. The solid metal is fcc Al.", "empty_sheet": {"cell": "C96", "unstrained_lattice_constant_A": 2.455, "faces_are_alike": true, "widest_straight_channel_radius_to_the_nuclei_A": 1.54, "buckling_A": 0.11, "cell_moment_muB": {"r²SCAN+rVV10": 0.0, "HSE06+rVV10": 0.0, "rev-vdW-DF2": 0.0, "RPBE": 0.0}, "work_function_of_the_upper_face_eV": 4.41, "about": "The cell holds two opposed boundaries, 9.7 Å apart, and its sides were relaxed before the guest came."}, "free_atom_moment_muB": {"r²SCAN+rVV10": 1.0, "HSE06+rVV10": 1.0, "rev-vdW-DF2": 1.0, "RPBE": 1.0}, "energies": {"barrier_from_above_eV": {"r²SCAN+rVV10": 5.22, "HSE06+rVV10": 5.64, "rev-vdW-DF2": 5.38, "RPBE": 5.15}, "binding_energy_eV": {"r²SCAN+rVV10": 1.84, "HSE06+rVV10": 1.95, "rev-vdW-DF2": 1.84, "RPBE": 1.39}, "top_over_the_free_atom_eV": {"r²SCAN+rVV10": 3.39, "HSE06+rVV10": 3.69, "rev-vdW-DF2": 3.54, "RPBE": 3.76}, "deepest_minimum_over_the_solid_metal_eV": {"r²SCAN+rVV10": 1.9}, "top_over_the_solid_metal_eV": {"r²SCAN+rVV10": 7.12}, "deepest_minimum_over_an_adatom_on_the_perfect_sheet_eV": {"r²SCAN+rVV10": -0.76, "HSE06+rVV10": -0.81, "rev-vdW-DF2": -0.7, "RPBE": -0.74}, "top_over_an_adatom_on_the_perfect_sheet_eV": {"r²SCAN+rVV10": 4.46, "HSE06+rVV10": 4.82, "rev-vdW-DF2": 4.68, "RPBE": 4.41}}, "agreement": {"barrier_from_above": "The 4 functionals span 0.49 eV (9% of r²SCAN+rVV10's value), and agree on the sign.", "binding_energy": "The 4 functionals span 0.56 eV (30% of r²SCAN+rVV10's value), and agree on the sign.", "top_over_the_free_atom": "The 4 functionals span 0.37 eV (11% of r²SCAN+rVV10's value), and agree on the sign."}, "rates": {"about": "log₁₀ of the passages a second of an atom at the upper landing, by Arrhenius's law with an assumed, and not calculated, attempt frequency of 10¹³ per second. It leaves out getting away on the far side, and the atom's leaving by easier ways.", "at_100_C": {"r²SCAN+rVV10": -57.5, "HSE06+rVV10": -63.2, "rev-vdW-DF2": -59.7, "RPBE": -56.6, "spread_in_decades": 6.6}, "at_400_C": {"r²SCAN+rVV10": -26.1, "HSE06+rVV10": -29.2, "rev-vdW-DF2": -27.3, "RPBE": -25.6, "spread_in_decades": 3.7}}, "landing_from_above": {"height_A": 2.12, "nearest_neighbours_A": {"C": [2.38, 2.39, 2.41, 2.41, 2.46]}, "guest_hirshfeld_moment_muB": 0.01, "guest_bader_charge_e": 0.84, "largest_move_of_a_sheet_atom_A": 0.14, "cell_moment_muB": {"r²SCAN+rVV10": 0.51, "HSE06+rVV10": 0.96, "rev-vdW-DF2": 0.0, "RPBE": 0.0}, "about_the_moments": "On so coarse a k-mesh a hybrid can give a sheet with little or no gap a false moment.", "work_function_of_the_upper_face_eV": 4.16}, "top_of_the_path": {"height_A": 0.02, "nearest_neighbours_A": {"C": [1.76, 1.79, 1.98, 2.01, 2.05, 2.13]}, "guest_hirshfeld_moment_muB": 0.0, "guest_bader_charge_e": 2.43, "sheet_bonds_opened": ["C–C from 1.49 to 3.02 Å"], "largest_move_of_a_sheet_atom_A": 1.37, "cell_moment_muB": {"r²SCAN+rVV10": 0.0, "HSE06+rVV10": 0.0, "rev-vdW-DF2": 0.0, "RPBE": 0.0}, "work_function_of_the_upper_face_eV": 4.33, "energy_of_bending_the_sheet_alone_eV": 7.33}, "path": {"about": "From above to below, in r²SCAN+rVV10, without the finer mesh. Energies count from the landing from above, and the images' include the smearing's entropy.", "steps": [{"minimum_eV": 0.0, "height_A": 2.12, "nearest_neighbours_A": {"C": [2.38, 2.39, 2.41, 2.41, 2.46]}}, {"hop": "climbed", "top_eV": 5.15, "images_height_A": [2.12, 2.14, 2.11, 1.59, 0.02, -1.72, -2.07, -2.14, -2.11], "images_eV": [0.0, 0.2, 0.58, 3.38, 5.16, 2.54, 0.5, 0.24, 0.0], "images_cell_moment_muB": [0.5, 0.5, 0.0, 1.0, 0.0, 0.0, 0.0, 0.6, 0.5]}, {"minimum_eV": 0.0, "height_A": -2.12, "nearest_neighbours_A": {"C": [2.38, 2.39, 2.41, 2.41, 2.46]}}], "crosses_this_far_from_the_axis_A": 0.5}, "structures": {"about": "Cartesian positions in Å, from r²SCAN+rVV10, of the guest and of 24 of the sheet's atoms about its way.", "cell": [[13.051, 0.0, 0.0], [0.0, 19.346, 0.0], [0.0, 0.0, 14.0]], "empty": ["C -2.78 1.10 0.05", "C -1.43 0.72 0.05", "C 0.95 1.38 0.04", "C -0.44 1.71 0.04", "C 1.84 2.52 0.03", "C 1.38 3.87 0.01", "C -0.92 3.08 0.02", "C 3.74 -1.10 0.05", "C 3.26 2.38 0.04", "C 3.26 -2.38 0.04", "C -2.31 -3.41 0.02", "C 2.89 0.00 0.06", "C 1.50 0.00 0.05", "C 3.74 1.10 0.05", "C 1.84 -2.52 0.03", "C -0.44 -1.71 0.04", "C 0.95 -1.38 0.04", "C -0.92 -3.08 0.02", "C 0.00 -4.16 0.01", "C 1.38 -3.87 0.01", "C -1.43 -0.72 0.05", "C -3.64 0.00 0.06", "C -2.78 -1.10 0.05", "C -3.27 -2.38 0.04"], "landing_from_above": ["Al -2.33 0.00 2.28", "C -2.79 1.11 0.19", "C -1.43 0.72 0.19", "C 0.95 1.39 0.12", "C -0.43 1.73 0.13", "C 1.85 2.53 0.09", "C 1.38 3.87 0.04", "C -0.91 3.08 0.09", "C 3.74 -1.11 0.16", "C 3.26 2.38 0.11", "C 3.26 -2.38 0.10", "C -2.32 -3.41 0.07", "C 2.89 0.00 0.17", "C 1.50 0.00 0.15", "C 3.74 1.11 0.16", "C 1.85 -2.53 0.09", "C -0.43 -1.73 0.13", "C 0.95 -1.39 0.12", "C -0.91 -3.08 0.08", "C 0.00 -4.16 0.02", "C 1.38 -3.87 0.03", "C -1.43 -0.72 0.19", "C -3.64 0.00 0.20", "C -2.79 -1.11 0.18", "C -3.28 -2.39 0.12"], "top_of_the_path": ["Al 0.41 -0.25 0.22", "C -2.74 1.07 0.24", "C -1.36 0.71 0.18", "C 1.04 1.61 1.03", "C -0.38 1.77 0.59", "C 1.92 2.69 0.84", "C 1.43 3.97 0.57", "C -0.89 3.12 0.50", "C 3.64 -1.10 0.47", "C 3.32 2.44 0.83", "C 3.19 -2.33 -0.06", "C -2.39 -3.45 -0.47", "C 2.91 0.06 0.97", "C 1.61 0.33 1.37", "C 3.80 1.14 0.86", "C 1.82 -2.60 -0.50", "C -0.50 -1.87 -0.66", "C 0.89 -1.62 -0.83", "C -1.00 -3.19 -0.59", "C -0.04 -4.23 -0.59", "C 1.37 -3.94 -0.52", "C -1.44 -0.78 -0.29", "C -3.61 -0.01 0.04", "C -2.80 -1.11 -0.23", "C -3.31 -2.38 -0.35"]}, "run_times": ["relaxation with r²SCAN+rVV10 in our DFT code (2 atoms): 4 s on 8 vCPUs (AMD EPYC).", "starting structures, relaxed by the learned potential PET-MAD-S 1.6 (96 atoms): 95 s on 4 vCPUs (AMD EPYC).", "relaxation with r²SCAN+rVV10 in our DFT code (96 atoms): 37 s on 16 vCPUs (AMD EPYC).", "r²SCAN+rVV10 relaxations in our DFT code, with searches for lower electronic states, 7 runs (96 to 97 atoms): 43 to 470 s each on 16 vCPUs (AMD EPYC).", "a search for resting places and paths, by the learned potential PET-MAD-S 1.6 (97 atoms): 746 s on 8 vCPUs (Intel Xeon).", "r²SCAN+rVV10 climbing elastic band in our DFT code, with a search for lower electronic states at its top (97 atoms): 2,596 s on 16 vCPUs (AMD EPYC).", "single points in our DFT code, with searches for lower electronic states, by r²SCAN+rVV10, rev-vdW-DF2, RPBE, 4 runs (1 to 97 atoms): 145 to 571 s each on 16 vCPUs (AMD EPYC).", "HSE06+rVV10 single point in our DFT code, started from r²SCAN+rVV10's, with searches for lower electronic states, 4 runs (1 to 97 atoms): 28 to 41 s each on one H200.", "single points in our DFT code, with searches for lower electronic states, by r²SCAN+rVV10 (96 atoms): 169 s on 16 vCPUs (AMD EPYC).", "r²SCAN+rVV10 relaxation of the solid metal in our DFT code (1 atoms): 6 s on 8 vCPUs (AMD EPYC)."]}